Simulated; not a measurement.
{"formula": "Al3O3N", "space_group": "R-3m", "property": "point defect", "of": {"defect": "Si on Al's site", "site": ["Al", "9d", 0.5, 0, 0.5]}, "method": {"name": "HSE06 supercell at one k-point, with the atoms held where r²SCAN left them after a search in PBEsol, and corrected for its size", "program": "VASP 6.6.1, with our DFT code for the band gap and the permittivities, and pydefect 0.10.1 for the correction"}, "notes": ["Only the nearest neighbours are listed, so longer bonds may be left out.", "The remaining notes are on the crystal's structure and ground state.", "The gap in r²SCAN is typically 20 to 30% too narrow, by our tests."], "caution": "Some of these results are doubtful; see the notes after them.", "structure": {"cell": {"a": 5.617, "c": 13.954}, "sites": [["Al", "3a", 0, 0, 0], ["Al", "6c", 0, 0, 0.3675], ["Al", "9d", 0.5, 0, 0.5], ["O", "18h", 0.1579, 0.8421, 0.0826], ["N", "6c", 0, 0, 0.2376]], "relaxed_in": "r²SCAN", "starting_structure": "a calculated one from the Materials Project"}, "values": {"host_band_gap_eV": 5.85, "stable_charges": null, "transition_levels": [{"charges": "+1/-1", "above_valence_band_eV": null, "below_conduction_band_eV": null}]}, "ground_state": {"method": "r²SCAN", "program": "our DFT code", "energy_above_hull_meV_per_atom": 57, "magnetic_order": "none"}, "notes_on_the_results": {"notes": ["Charges from +1 to −1 were calculated, in a supercell of 84 atoms whose images lie 9.8 Å apart. There, at one mean-value k-point, away from Γ, VASP relaxed 14 defect structures with PBEsol, and then, with r²SCAN, the best at each charge that the defect held. A relaxation stops, often at its first step in the second functional, once it is predicted to gain under 4 meV more in the first or 8 meV in the second, and that gain is counted. One that runs out of steps may have up to 50 meV left. The size correction (after Kumagai and Oba) uses a static permittivity of 9.6 to 10.2 by axis. Of three sites it is on the one that is lowest at a charge of +1, by 0.21 and 1.17 eV in PBEsol. Its other charges were started only there, and on another site its levels may differ.", "VASP then ran HSE06 on two of the defect's structures and on the perfect cell, with the atoms held. Those are the states that were stable in r²SCAN or might become so, and the hybrid hasn't tested any other charge. The valence-band top is the perfect cell's highest level, moved by r²SCAN's step from its k-point to the true top, and the gap of 5.9 eV is HSE06's by our DFT code.", "As the Fermi level rises through the gap, the defect's charge seems to go from +1 to −1. (+1/−1) isn't settled: at a charge of 0, the search for a trapped electron found only one that has at most a quarter of its orbital on any one atom, and whose depth this method can't give. Whatever that state's energy, the charges +1 and −1 cross 5.54 eV above the valence-band top and 0.32 eV below the conduction-band bottom, so the donor level is at least that deep. The charge of −1 may not be stable at all, since the state at a charge of 0 may lie lower.", "Counting from the valence-band top, the study from r²SCAN's energies, in the same gap, has (+1/−1) unsettled at 5.63 eV.", "At a charge of +1, it has 2 N at 1.80 Å and 4 O at 1.89 Å, where Al had 2 N at 1.90 Å and 4 O at 1.97 Å. At a charge of −1, it has 1 O at 1.71 Å and 2 N at 1.80 to 1.85 Å, where Al had 2 N at 1.90 Å and 4 O at 1.97 Å (of which 3 O are now 2.23 to 2.79 Å away), and lies 0.7 Å off the site, and one O atom has moved 1.3 Å off its site.", "HSE06 often makes so wide a gap too narrow, by a few tenths of an eV or, in the widest, by over 2 eV, so levels may lie further from one edge or both than is given, and one just inside the true gap may be missed.", "Another form of this crystal is 4 meV per atom lower, so this one may be unstable to a distortion that this supercell can't hold."], "on_the_method": {"known_error": "Twenty donors' levels were 0.13 eV from measured ones on average, but the eight deeper than 0.1 eV were 0.3 off and the worst 1.2."}}, "run_times": {"this_property": ["Our DFT code, r²SCAN single point (14 atoms, 4×4×4 k-mesh): 5 s on 4 vCPUs (AMD EPYC).", "Our DFT code, HSE06 single point (14 atoms, 50 k-points): 9 s on 16 vCPUs (AMD EPYC).", "Our DFT code, r²SCAN single point with band energies (14 atoms, 5×5×5 k-mesh, bands at 4 k-points): 9 s on 4 vCPUs (AMD EPYC).", "Our DFT code, r²SCAN DFPT Γ-point phonons, permittivity and Born charges with their ground state (14 atoms, 4×4×4 k-mesh, further k-points of its own for the field's response): 13 s on 16 vCPUs (AMD EPYC).", "pydefect, finite-size charge corrections, 20 runs: 2 to 7 s each on 4 vCPUs, summing to 1.8 min.", "Its runs, timed or not, include those on the perfect crystal, and the semilocal search for the defect's structures."]}}